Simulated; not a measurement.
{"formula": "PdGeTeO6", "space_group": "P-31c", "property": "magnetic ground state among collinear orders", "method": {"name": "r²SCAN", "program": "dft", "known_error": "On insulators without a U in our tests, it told rightly whether a magnet has a net moment or is an antiferromagnet in 124 of 135, missed measured ordered moments by 0.4 μB on average, and gave an order to 9 of 22 that really have none. Its competing phases and elements may have used one too. Put on one zero, their energies agreed within 0.13 meV per atom in nine of ten, but about one magnetic run in fifty ended in another state."}, "notes": ["The moments are spins alone, and a site's is that within a sphere whose radius is about 0.4 of its atom's shortest bond.", "The values with spin–orbit coupling rest on a further run, with no atom moved and the spins started along c. All the others leave it out."], "caution": "Some of these results are doubtful; see the notes after them.", "structure": {"cell": {"a": 5.045, "c": 9.335}, "sites": [["Pd", "2b", 0, 0, 0], ["Ge", "2c", "1/3", "2/3", 0.25], ["Te", "2d", "2/3", "1/3", 0.25], ["O", "12i", 0.0051, 0.3689, 0.1381]], "relaxed_in": "r²SCAN", "starting_structure": "a calculated one from the Alexandria database"}, "values": {"magnetic_order": "antiferromagnetic", "kind_of_order_is_decided_in_this_method": true, "net_moment_μB_per_formula_unit": 0.0, "site_moments_μB": {"Pd": [1.36, -1.36], "O": [0.06, -0.06]}, "with_spin_orbit": {"sizes_of_spin_moments_μB": {"Pd": 1.36}}, "without_it_on_the_same_k_points": {"sizes_of_spin_moments_μB": {"Pd": 1.36}}, "list_of_orders": [{"order": "the ground state's order (spins opposed in all of the Pd–Pd pairs at 4.67 Å and none at 5.05 Å)", "energy_meV_per_magnetic_atom": -41}, {"order": "spins opposed in none of the Pd–Pd pairs at 4.67 Å and 2/3 at 5.05 Å", "energy_meV_per_magnetic_atom": -28}, {"order": "spins opposed in half of the Pd–Pd pairs at 4.67 Å and none at 5.05 Å", "energy_meV_per_magnetic_atom": -21}, {"order": "spins opposed in half of the Pd–Pd pairs at 4.67 Å and 2/3 at 5.05 Å", "energy_meV_per_magnetic_atom": -21}, {"order": "parallel spins", "energy_meV_per_magnetic_atom": 0}]}, "ground_state": {"method": "r²SCAN", "program": "dft", "energy_above_hull_meV_per_atom": 30}, "notes_on_the_results": {"notes": ["By their coarse meshes of k-points, the list's energies can be several meV off.", "Spins are opposed in all of the Pd–Pd pairs at 4.67 Å and in none at 5.04 Å. The spins form alternating (001) layers, 4.7 Å apart.", "This is the lowest state found from eight collinear starts. The list's distances and energies, per Pd, are from rougher runs with fewer k-points, on the structure relaxed from parallel spins. With the two compared states relaxed and with the full k-points, this state lies 42 meV per Pd below parallel spins. The list leaves out further states, from −13.5 up.", "Without a U, the gap in r²SCAN of a compound with moments on an open d shell can be several times too narrow."]}}